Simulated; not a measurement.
{"formula": "Ba3Al3As5", "space_group": "R-3c", "property": "point defect", "of": {"defect": "Si on Al's site", "site": ["Al", "36f", 0.0315, 0.4767, 0.0489]}, "method": {"name": "r²SCAN+rVV10 supercell at one k-point, searched from several starting structures in PBEsol, corrected for its size, and set against HSE06's band edges", "program": "VASP 6.6.1, with our DFT code for the band edges and the permittivity, and pydefect 0.10.1 for the correction"}, "notes": ["Only the nearest neighbours are listed, so longer bonds may be left out.", "The remaining notes are on the crystal's structure and ground state.", "The gap in r²SCAN+rVV10 is typically 20 to 30% too narrow, by our tests."], "caution": "Some of these results are doubtful; see the notes after them.", "values": {"host_band_gap_eV": 1.95, "stable_charges": null, "transition_levels": [{"charges": "+1/0", "above_valence_band_eV": null, "below_conduction_band_eV": null}, {"charges": "0/-1", "above_valence_band_eV": null, "below_conduction_band_eV": null}], "formation_energy_with_fermi_level_at_valence_band_top_eV": {"+1": -0.33, "0": null, "-1": 2.47}, "formation_energy_with_fermi_level_in_mid_gap_eV": null, "growth_for_these_energies": {"favours_the_defect": "most", "chemical_potentials_from_elements_at_0_K_eV": {"Si": 0.0, "Al": -0.83}, "in_equilibrium_with": ["solid Ba₃Al₂As₄ from the Materials Project", "solid Ba₃Si₄As₆ (structure by analogy)"]}, "unpaired_electrons": {"+1": 0, "0": 1, "-1": 0}}, "structure": {"cell": {"a": 14.969, "c": 29.713}, "sites": [["Ba", "6a", 0, 0, 0.25], ["Ba", "12c", 0, 0, 0.1017], ["Ba", "36f", 0.0243, 0.472, 0.3272], ["Al", "18e", 0.271, 0, 0.25], ["Al", "36f", 0.0315, 0.4767, 0.0489], ["As", "18e", 0.6306, 0, 0.25], ["As", "36f", 0.0393, 0.2237, 0.9313], ["As", "36f", 0.0633, 0.1988, 0.3117]], "relaxed_in": "r²SCAN+rVV10", "starting_structure": "a measured one from the Crystallography Open Database"}, "ground_state": {"method": "r²SCAN+rVV10", "program": "our DFT code", "energy_above_hull_meV_per_atom": 0, "magnetic_order": "none"}, "notes_on_the_results": {"notes": ["Charges from +1 to −1 were calculated, in a supercell of 66 atoms whose images lie 13.1 Å apart. There, at one mean-value k-point, away from Γ, VASP relaxed twelve defect structures with PBEsol, and then, with r²SCAN+rVV10, the best at each charge that the defect held. A relaxation stops, often at its first step in the second functional, once it is predicted to gain under 4 meV more in the first or 8 meV in the second, and that gain is counted. One that runs out of steps may have up to 50 meV left. The size correction (after Kumagai and Oba) uses a static permittivity of 16.1. Of two sites it is on the one that is lowest at a charge of +1, by 0.13 eV in PBEsol. Its other charges were started only there, and on another site its levels may differ.", "Aligned by the mean electrostatic potential, HSE06's valence-band top lies 0.22 eV below r²SCAN+rVV10's, and its conduction-band bottom 0.13 eV above r²SCAN+rVV10's, whose gap is 1.60 eV with the supercell's settings. Unless it is said below, a deep level stays put while those edges move, so its depth changes by that edge's shift.", "At a charge of +1, it has 4 As at 2.33 to 2.45 Å, where Al had 4 As at 2.41 to 2.56 Å. At a charge of −1, it has 3 As at 2.38 to 2.50 Å, where Al had 4 As at 2.41 to 2.56 Å (of which 1 As is now 3.26 Å away), and lies 0.4 Å off the site. At a charge of 0 the defect has the localised electron. 27% of its orbital is on one Si, with 28% in all on two As nearby. The Si's 4 bonds to As, of 2.33 to 2.45 Å, lengthen by between 0.03 and 0.34 Å.", "The following capture's numbers are only for information, and aren't settled, since the energy of one of its two charges isn't. At a charge of 0 the defect can capture a hole from the valence-band top, which frees 1.34 eV. The atoms then move, by 4.3 amu^½ Å in mass-weighted distance, and give 0.50 eV to phonons, so the emission peaks at 0.85 eV. Of that relaxation, 0.10 eV is the correction for the cell's size, mostly for the ions' polarisation beyond it. The motion and its forces are only those within the cell. By the forces that set off that motion, the phonons' mean energy is 19 meV, and so the Huang–Rhys factor is 27. That makes the band 0.23 eV wide at half its height in the cold, and 0.39 eV at 300 K. The two states' parabolas cross 0.36 eV up, which is the classical barrier to capture without light. Any error in HSE06's gap passes into these energies.", "At a charge of 0 the electron is loosely trapped. In our tests such ones came out up to 1.1 eV deeper than in HSE06, so that charge's energy and levels aren't settled. That charge may be the lowest in mid-gap, so the energy there isn't settled.", "These numbers aren't settled, and are only for information. The charges that came out stable are +1, 0 and −1. With the Fermi level at the valence-band top, the formation energy came out at 1.01 eV at a charge of 0. A localised carrier's energy is from an orbital of the distorted cell without it, and moves with its band edge from r²SCAN to HSE06. Counted from the valence-band top, the runs put the level (+1/0) at 1.34 eV and the level (0/−1) at 1.46 eV. In mid-gap the formation energy came out at 0.64 eV.", "With the Fermi level less than 0.33 eV above the valence-band top its energy is below zero, so it would form until it had pushed the Fermi level back."], "on_the_method": {"known_error": "Twenty donors' levels were 0.15 eV from measured ones on average, but the seven deeper than 0.1 eV were 0.4 off and the worst 1.4; formation energies were 0.5 eV off for Schottky and Frenkel pairs, nearly all in halides, and a like calculation of neutral oxygen vacancies was 0.8 eV off."}}, "run_times": {"this_property": ["Our DFT code, r²SCAN single point, 2 runs (66 atoms): 17 s (9 k-points) and 25 s (3×3×3 k-mesh) on 16 vCPUs (AMD EPYC).", "Our DFT code, r²SCAN single point with band energies, 3 runs (66 atoms): from 31 s (16 k-points, bands at 4 k-points) to 75 s (9 k-points, bands at 25 k-points) on 16 vCPUs (AMD EPYC), summing to 2.9 min.", "Our DFT code, HSE06 single point (66 atoms, 4 k-points): 9.6 min on 32 vCPUs (AMD EPYC).", "Our DFT code, r²SCAN DFPT Γ-point phonons, permittivity and Born charges with their ground state (66 atoms, 2×2×2 k-mesh, further k-points of its own for the field's response): 7.6 min on 16 vCPUs (AMD EPYC).", "pydefect, finite-size charge corrections, 17 runs: 3 to 5 s each on 4 vCPUs (Intel Xeon), summing to 63 s.", "Its runs, timed or not, include those on the perfect crystal, and any on an element, but not those behind its hull of competing phases."]}}